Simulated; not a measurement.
{"formula": "AgGeNbO5", "space_group": "C2/c", "property": "Seebeck coefficient against doping and temperature", "of": {"carriers": "holes"}, "method": {"name": "Boltzmann equation at a constant relaxation time, on HSE06's bands with spin–orbit coupling, as our own script fitted them to its levels and r²SCAN's", "program": "The DFT code and BoltzTraP2 26.3.1", "known_error": "In our only tests with gaps over 1 eV in r²SCAN, on three oxides and TiCoSb, whose gaps reach 2.2 eV, it fell short of all 14 measured coefficients, typically by a third."}, "notes": ["BoltzTraP2 interpolated the bands from 182 k-points that symmetry leaves distinct, and misses further points near the edges by about 1 meV.", "Each mass is that of one parabolic band with as many holes and the same conductivity or Seebeck coefficient.", "The values without an axis are for grains of all orientations side by side. In so low a symmetry the axes are the conductivity's principal ones, which are found anew at each doping and temperature.", "While one sign of carrier conducts, the coefficient depends on how the relaxation time changes with energy, and not on its length. The second set of values has scattering in proportion to the density of states, which in doped crystals missed measurements by more, nearly always falling short, and sometimes had the wrong sign.", "Doping only moves the Fermi level in the static crystal's bands, which is crude at 10²¹ per cm³. Phonon drag and polarons are left out, and whether the crystal can be so doped or so heated isn't calculated.", "The remaining notes are on the crystal's structure and ground state.", "r²SCAN puts Cu's and Ag's filled d levels too high, so such a compound's gap is typically 0.8 to 1.5 eV too narrow, and can close."], "caution": "Some of these results are doubtful; see the notes after them.", "values": {"net_doping_per_cm3": [1e+18, 1e+19, 1e+20, 1e+21], "seebeck_coefficient_microvolt_per_K": {"300 K": [757, 559, 361, 164], "600 K": [801, 602, 404, 203], "900 K": [825, 627, 428, 228]}, "seebeck_coefficient_with_scattering_by_density_of_states_microvolt_per_K": {"300 K": [712, 514, 317, 133], "600 K": [787, 588, 390, 195], "900 K": [822, 623, 425, 227]}, "seebeck_coefficient_by_axis_microvolt_per_K": {"best conducting": {"300 K": [763, 565, 367, 171], "600 K": [806, 608, 409, 209], "900 K": [830, 631, 433, 233]}, "second": {"300 K": [750, 551, 353, 156], "600 K": [800, 601, 403, 203], "900 K": [828, 630, 431, 232]}, "third": {"300 K": [754, 555, 357, 159], "600 K": [790, 592, 393, 190], "900 K": [810, 612, 413, 211]}}, "conductivity_over_relaxation_time_1e18_per_ohm_m_s": {"300 K": [0.0056, 0.056, 0.55, 4.9], "600 K": [0.0035, 0.035, 0.35, 3.2], "900 K": [0.0026, 0.026, 0.26, 2.4]}, "conductivity_over_relaxation_time_by_axis_1e18_per_ohm_m_s": {"best conducting": {"300 K": [0.0079, 0.079, 0.78, 7.2], "600 K": [0.0053, 0.053, 0.52, 4.8], "900 K": [0.0039, 0.039, 0.39, 3.7]}, "second": {"300 K": [0.0049, 0.049, 0.49, 4.3], "600 K": [0.003, 0.03, 0.3, 2.7], "900 K": [0.0022, 0.022, 0.22, 2.0]}, "third": {"300 K": [0.0039, 0.039, 0.38, 3.4], "600 K": [0.0023, 0.023, 0.23, 2.1], "900 K": [0.0016, 0.016, 0.16, 1.4]}}, "fermi_level_below_the_valence_band_top_eV": {"300 K": [-0.17, -0.11, -0.05, 0.02], "600 K": [-0.4, -0.28, -0.16, -0.03], "900 K": [-0.64, -0.46, -0.28, -0.09]}, "conductivity_mass_in_electron_masses": {"300 K": [5.1, 5.1, 5.1, 5.7], "600 K": [8.0, 8.0, 8.1, 8.8], "900 K": [11, 11, 11, 12]}, "seebeck_mass_in_electron_masses": {"300 K": [7.7, 7.7, 7.6, 7.0], "600 K": [5.4, 5.4, 5.4, 4.9], "900 K": [4.4, 4.4, 4.3, 4.1]}, "highest_power_factor_over_relaxation_time_1e10_W_per_m_K2_s": {"300 K": 14, "600 K": 13, "900 K": 12}, "doping_at_that_power_factor_per_cm3": {"300 K": 8e+20, "600 K": 1e+21, "900 K": 1e+21}, "seebeck_coefficient_at_that_power_factor_microvolt_per_K": {"300 K": 187, "600 K": 203, "900 K": 228}, "gap_of_these_bands_eV": 3.23}, "structure": {"cell": {"a": 6.872, "b": 9.044, "c": 7.458, "beta": 114.95}, "sites": [["Ag", "4e", 0, 0.3287, 0.25], ["Ge", "4e", 0, 0.6853, 0.25], ["Nb", "4a", 0, 0, 0], ["O", "4e", 0, 0.0629, 0.25], ["O", "8f", 0.0988, 0.2029, 0.6147], ["O", "8f", 0.1987, 0.4327, 0.9109]], "relaxed_in": "r²SCAN", "starting_structure": "a calculated one from the Alexandria database"}, "ground_state": {"method": "r²SCAN", "program": "dft", "energy_above_hull_meV_per_atom": 25, "magnetic_order": "none"}, "notes_on_the_results": {"notes": ["The holes are so heavy that they may hop rather than move in bands, which the calculation assumes.", "The bands are r²SCAN's, corrected by a fit to HSE06's own levels at 40 k-points. Near the edges the fit misses a point that is left out of it by about 1 meV, on average.", "The bands have a gap of 3.23 eV, against a gap of 2.05 eV in r²SCAN with spin–orbit coupling.", "Within 0.3 eV of their top, the valence bands have maxima at a point near k = (0.33, 0, 0.02) (2 valleys), at a point near k = (0, 0.56, 0) (2 valleys) and at Γ (one valley, 0.18 eV lower). Here k is in the reciprocal axes of the conventional cell. Valleys with a barrier of under 15 meV between them count as one.", "The highest power factor is sought among the dopings of 10¹⁷ to 10²¹ per cm³ that give the coefficient the carriers' own sign, and leave the Fermi level within 0.5 eV of the gap. At 600 and 900 K it is still rising at one of those limits."]}, "run_times": {"this_property": ["r²SCAN+SOC single point with band energies, 6 runs (16 atoms, 45 k-points): from 7 s (bands at 10 k-points) to 19 s (bands at 54 k-points) on 16 vCPUs, summing to 81 s.", "Gaussian-process model of a hybrid's correction to the bands, 3 runs: 1 to 2 s each on 4 vCPUs (Intel Xeon), summing to 4 s.", "HSE06+SOC single point with band energies, 3 runs (16 atoms, 3×3×3 k-mesh, light settings): from 59 s to 2.6 min (both of those: bands at 9 k-points) on 16 vCPUs, summing to 4.7 min.", "BoltzTraP2, band interpolation and Boltzmann transport (16 atoms, 13 bands, 182 irreducible k-points): 7 s on 4 vCPUs (Intel Xeon).", "BoltzTraP2, band interpolation and search for valleys (16 atoms, 13 bands, 182 irreducible k-points): 3 s on 4 vCPUs (Intel Xeon).", "Together these used 97 vCPU-minutes."]}}